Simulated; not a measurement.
{"material": "amorphous SiO₂/largely crystalline HfO₂ with an oxide layer of In, at 10.9×10¹⁴ cations/cm²", "family": "thinner and thicker dipole layers between amorphous silica and largely crystalline hafnia", "design": {"dopant": "In", "codopant": null, "share": 50, "cations": 12}, "added_cations_1e14_per_cm2": {"In": 10.88}, "method": "Learned potentials made this structure. NEP89 quenched the two films, and PET-MAD relaxed them, and then, with every mass set to 25 u, melted the middle of the stack at 5000 K, held it at 3200 K for 4.5 ps, cooled it to 1400 K in 9 ps and then to 100 K, and relaxed it. r²SCAN at 500 eV (PAW, Γ point, dipole correction) then relaxed it for up to 12 steps, towards 0.12 eV/Å. Atoms tagged 0 stayed where the potentials put them, and those tagged 2 moved as one body. The undoped stacks' and crystalline oxides' values were calculated beforehand in the DFT code, with the same PAW files. A threshold shift is the vacuum step of a blank, which is the same stack with a layer of HfO₂, less this stack's. The blank's layer has as many cations as this one. What HSE06 adds to the blank is taken from a blank with eight. No cell was tested for whether bonds still join the silica to the hafnia.", "check_against_measurements": "At this dose the method failed its check. With La, Al and Y, mean shifts from the blank were 0.37 V off, where predicting no shift gives 0.29, though the three came out in the measured order. From the stack with no layer, which wasn't the check's zero, they were 0.20 V off. The measured values were interpolated or scaled from other doses, and the other elements and quantities are unchecked at this one. No measured shift was compared for In.", "limits": "There is no silicon channel, gate metal or fixed charge, and the layer was put at the interface by hand. The potentials have no explicit long-range electrostatics. PET-MAD's energies favour large dipoles more than r²SCAN's do, so it probably exaggerates differences between layers. The slab's free faces can set its gap. The melt's height is fixed by an assumed volume for each oxide, which the added thickness mostly repeats.", "note": "This is one small glass. Its step scatters from glass to glass by 0.6 to 1.2 V, depending on the layer, so only the mean of many is a prediction. A state's shares are as the DFT code divides it among the atoms, and another division would give other shares.", "zero_of_the_shifts": "The blank only adds HfO₂ to HfO₂, which should shift nothing, yet its vacuum step lies 0.41 ± 0.05 V from that of the stack with no layer, for an unknown cause. So the zero of these shifts is unsure by about that much, and those from the blank were mostly more negative than the measured ones. This layer's mean shift is negative from the blank and positive from the stack with no layer, so the calculation doesn't show which way it moves a threshold.", "threshold_shift_of_all_cells_V": {"mean": -0.212, "standard_error": 0.07, "cells": 126, "mean_from_the_stack_with_no_layer": 0.197}, "r2SCAN": {"vacuum_step_hafnia_less_silica_eV": -2.024, "slab_gap_eV": 2.446, "highest_filled_state_shares": {"Si": 0.0, "O": 0.94, "Hf": 0.03, "In": 0.03}, "lowest_empty_state_shares": {"Si": 0.03, "O": 0.54, "Hf": 0.03, "In": 0.4}, "threshold_shift_V": 1.319, "largest_force_left_eV_per_angstrom": 0.855, "dopants": {"In": {"effective_coordination_number": 4.64, "oxygen_bond_angstrom": 2.119, "share_of_its_oxygens_on_Si": 0.47, "share_of_its_oxygens_on_Hf": 0.53}}, "Si_O_Si_bridges": 39, "oxygens_on_one_Si": 18, "O_O_bonds": 0}, "structure_from_the_learned_potentials": {"cell_angstrom": [10.5, 10.5, 30.0], "elements": "Si Si O O Si O Si O O O O O Si O O O Si O O O O Si O O Si O O O O O Si O O O O O O Si O O Si O O O Si O O O O O O Si O Si O O O Si O Si Si O Si Si Si Si Si O Si O Si O O O O Hf O Hf O O Hf O O Hf Hf Hf O Hf Hf O Hf O O O O O O O O Hf Hf O O O Hf Hf O Hf O O O O O Hf O O Hf Hf O O O Hf O O O O O Hf O O O Hf Hf O O O O Hf Hf Hf O O O O O O In In O In O O In In O O O O O In O O O In O In In O In In O O In O", "tags": "111011001010100101001111001110011000111011100111001000000111101000000110222122221111121121111222212122212212221121122211112111211122212211212121111111111111111111111111111111", "positions_angstrom": [[0.658, 8.146, 10.356], [9.714, 7.214, 15.585], [9.677, 7.711, 9.79], [8.092, 8.083, 7.615], [0.087, 2.384, 8.874], [1.377, 6.664, 10.467], [3.524, 4.917, 7.641], [3.116, 3.634, 6.696], [1.507, 9.153, 9.391], [4.098, 6.416, 5.149], [4.119, 3.207, 11.214], [0.769, 2.7, 5.72], [8.728, 0.728, 10.303], [2.774, 8.664, 6.119], [2.64, 6.227, 7.282], [7.608, 1.666, 9.611], [5.498, 5.743, 5.781], [9.696, 3.122, 13.681], [1.29, 6.825, 5.193], [4.812, 10.078, 5.713], [3.747, 9.122, 10.77], [4.555, 4.668, 10.516], [4.343, 5.844, 11.535], [2.915, 0.985, 10.192], [6.309, 0.128, 5.907], [5.06, 5.32, 7.288], [6.032, 8.95, 12.062], [6.98, 4.038, 20.354], [3.555, 4.667, 9.226], [6.863, 2.955, 7.35], [2.055, 2.389, 6.676], [5.126, 2.012, 9.072], [3.931, 3.8, 17.232], [10.346, 6.828, 7.534], [1.585, 2.335, 8.234], [8.13, 5.674, 8.628], [1.27, 1.94, 12.635], [4.685, 9.824, 11.983], [5.171, 0.793, 11.44], [6.619, 6.899, 5.725], [10.215, 1.73, 12.928], [10.018, 0.892, 9.302], [3.148, 7.095, 14.058], [3.594, 10.123, 8.148], [2.75, 7.057, 5.888], [1.602, 4.993, 12.557], [6.162, 4.654, 10.153], [8.095, 9.754, 10.546], [6.418, 1.572, 5.148], [9.166, 7.465, 5.293], [0.055, 3.31, 10.155], [3.431, 10.082, 6.542], [10.021, 4.987, 5.782], [7.791, 7.989, 6.008], [2.642, 0.963, 6.178], [6.151, 4.342, 5.174], [6.517, 0.387, 7.492], [2.465, 4.339, 16.761], [0.73, 8.744, 11.839], [2.906, 9.954, 9.613], [4.327, 1.756, 10.458], [9.66, 3.036, 7.703], [7.451, 5.628, 10.197], [9.029, 7.041, 8.454], [10.364, 6.546, 5.923], [6.956, 3.012, 5.717], [6.589, 1.735, 8.378], [8.534, 3.008, 5.321], [9.867, 3.431, 6.128], [10.049, 0.556, 14.055], [7.438, 8.5, 11.413], [7.341, 9.453, 5.454], [5.974, 7.353, 24.846], [8.366, 9.102, 22.839], [3.166, 0.352, 24.794], [5.242, 3.8, 19.223], [5.645, 2.103, 23.035], [9.783, 0.349, 23.324], [5.973, 0.354, 24.846], [3.116, 9.104, 22.837], [2.091, 7.374, 15.606], [1.814, 3.625, 20.618], [2.557, 9.2, 16.082], [3.052, 1.971, 20.805], [0.299, 4.006, 19.361], [7.117, 9.102, 24.424], [9.526, 7.317, 21.156], [8.235, 2.208, 20.756], [4.532, 7.353, 23.319], [1.24, 3.611, 17.629], [5.49, 7.515, 19.427], [1.868, 7.504, 20.916], [7.101, 7.192, 10.47], [5.645, 5.602, 23.034], [3.116, 2.104, 22.837], [0.724, 0.35, 24.85], [3.116, 5.606, 22.837], [4.324, 0.3, 21.23], [8.414, 3.854, 24.798], [8.265, 5.598, 20.716], [1.869, 5.6, 24.424], [5.973, 3.854, 24.848], [0.394, 9.102, 23.036], [6.7, 9.281, 19.402], [7.118, 5.602, 24.425], [1.869, 2.101, 24.424], [9.252, 8.749, 18.95], [7.118, 2.102, 24.425], [0.724, 3.851, 24.852], [3.164, 3.853, 24.792], [1.804, 0.504, 20.598], [4.34, 7.397, 21.135], [8.366, 2.104, 22.84], [8.296, 1.728, 17.65], [4.127, 2.317, 14.227], [3.166, 7.353, 24.795], [9.781, 7.35, 23.325], [4.532, 3.854, 23.32], [6.945, 1.495, 19.414], [9.522, 3.911, 21.214], [4.452, 5.679, 19.245], [2.903, 5.74, 20.709], [0.394, 5.601, 23.038], [9.461, 2.38, 19.184], [2.606, 5.939, 16.839], [7.004, 7.159, 20.712], [0.393, 2.101, 23.039], [5.42, 0.339, 18.518], [4.322, 3.852, 21.146], [1.616, 9.069, 18.866], [0.725, 7.351, 24.849], [1.87, 9.1, 24.423], [9.781, 3.85, 23.325], [4.3, 1.999, 19.18], [8.415, 7.353, 24.799], [8.415, 0.351, 24.797], [8.424, 8.055, 12.586], [8.273, 8.967, 20.688], [4.533, 0.354, 23.321], [2.847, 9.266, 20.592], [5.644, 9.104, 23.034], [8.995, 0.339, 21.15], [8.366, 5.605, 22.839], [9.192, 5.368, 18.922], [7.088, 0.142, 17.205], [0.332, 7.526, 14.421], [5.248, 2.927, 15.861], [7.745, 5.049, 16.928], [4.27, 9.152, 18.981], [0.172, 5.006, 11.125], [8.928, 3.241, 16.476], [8.947, 5.802, 15.297], [9.902, 9.157, 13.384], [3.478, 0.392, 15.055], [8.686, 8.453, 15.562], [1.393, 5.692, 19.323], [1.893, 3.94, 15.262], [3.868, 9.876, 13.336], [8.492, 5.108, 11.449], [2.68, 6.816, 12.162], [9.866, 0.715, 17.046], [0.17, 7.23, 16.894], [6.79, 6.875, 17.783], [8.181, 4.526, 13.698], [4.76, 0.935, 16.68], [0.259, 2.524, 15.782], [2.606, 3.358, 13.302], [1.853, 1.264, 16.053], [0.364, 7.447, 19.177], [7.854, 8.733, 17.412], [6.653, 4.319, 15.027], [6.566, 3.404, 17.628], [1.202, 10.306, 17.35], [9.176, 1.32, 11.743]]}, "structure_after_r2SCAN": {"cell_angstrom": [10.5, 10.5, 30.0], "elements": "Si Si O O Si O Si O O O O O Si O O O Si O O O O Si O O Si O O O O O Si O O O O O O Si O O Si O O O Si O O O O O O Si O Si O O O Si O Si Si O Si Si Si Si Si O Si O Si O O O O Hf O Hf O O Hf O O Hf Hf Hf O Hf Hf O Hf O O O O O O O O Hf Hf O O O Hf Hf O Hf O O O O O Hf O O Hf Hf O O O Hf O O O O O Hf O O O Hf Hf O O O O Hf Hf Hf O O O O O O In In O In O O In In O O O O O In O O O In O In In O In In O O In O", "tags": "111011001010100101001111001110011000111011100111001000000111101000000110222122221111121121111222212122212212221121122211112111211122212211212121111111111111111111111111111111", "positions_angstrom": [[0.508, 8.297, 10.498], [9.716, 7.071, 15.244], [9.643, 7.714, 9.786], [8.092, 8.083, 7.615], [0.085, 2.393, 8.874], [1.116, 6.842, 11.039], [3.524, 4.917, 7.641], [3.116, 3.634, 6.696], [1.531, 9.031, 9.429], [4.098, 6.416, 5.149], [4.152, 3.148, 11.167], [0.769, 2.7, 5.72], [8.71, 0.668, 10.23], [2.774, 8.664, 6.119], [2.64, 6.227, 7.282], [7.608, 1.671, 9.604], [5.498, 5.743, 5.781], [9.695, 3.419, 13.076], [1.29, 6.825, 5.193], [4.812, 10.078, 5.713], [3.814, 9.039, 10.677], [4.59, 4.607, 10.464], [4.515, 5.796, 11.499], [2.901, 0.913, 10.201], [6.309, 0.128, 5.907], [5.06, 5.32, 7.288], [6.052, 8.919, 12.064], [6.952, 3.748, 20.104], [3.532, 4.677, 9.231], [6.863, 2.955, 7.35], [2.055, 2.389, 6.676], [5.112, 1.977, 9.051], [3.939, 3.594, 17.037], [10.346, 6.828, 7.534], [1.585, 2.335, 8.234], [8.13, 5.674, 8.628], [1.235, 1.845, 12.564], [4.686, 9.741, 11.917], [5.148, 0.741, 11.439], [6.619, 6.899, 5.725], [10.15, 1.872, 12.731], [10.016, 0.887, 9.269], [3.26, 6.953, 14.108], [3.594, 10.123, 8.148], [2.75, 7.057, 5.888], [1.852, 4.83, 12.447], [6.18, 4.572, 10.055], [8.009, 9.726, 10.428], [6.418, 1.572, 5.148], [9.166, 7.465, 5.293], [0.042, 3.349, 10.135], [3.431, 10.082, 6.542], [10.021, 4.987, 5.782], [7.791, 7.989, 6.008], [2.642, 0.963, 6.178], [6.151, 4.342, 5.174], [6.517, 0.387, 7.492], [2.453, 4.112, 16.574], [0.318, 9.374, 11.685], [2.896, 9.883, 9.596], [4.319, 1.681, 10.424], [9.66, 3.036, 7.703], [7.408, 5.626, 10.13], [9.029, 7.041, 8.454], [10.364, 6.546, 5.923], [6.956, 3.012, 5.717], [6.589, 1.735, 8.378], [8.534, 3.008, 5.321], [9.867, 3.431, 6.128], [9.854, 0.888, 14.047], [7.428, 8.478, 11.344], [7.341, 9.453, 5.454], [5.87, 7.077, 24.582], [8.263, 8.826, 22.574], [3.063, 0.076, 24.529], [5.237, 3.577, 18.934], [5.542, 1.827, 22.771], [9.68, 0.073, 23.06], [5.87, 0.077, 24.582], [3.013, 8.828, 22.572], [2.05, 7.232, 15.534], [1.76, 3.286, 20.401], [2.496, 9.043, 16.02], [3.059, 1.696, 20.469], [0.284, 3.716, 19.159], [7.014, 8.826, 24.159], [9.466, 7.032, 20.896], [8.221, 1.932, 20.48], [4.428, 7.077, 23.055], [1.251, 3.359, 17.454], [5.492, 7.257, 19.111], [1.835, 7.185, 20.769], [7.027, 7.174, 10.428], [5.542, 5.326, 22.77], [3.012, 1.828, 22.573], [0.621, 0.073, 24.585], [3.012, 5.33, 22.573], [4.162, 0.001, 20.986], [8.311, 3.577, 24.534], [8.207, 5.317, 20.468], [1.766, 5.324, 24.16], [5.87, 3.578, 24.584], [0.291, 8.825, 22.772], [6.682, 9.032, 19.186], [7.015, 5.326, 24.16], [1.766, 1.824, 24.16], [9.233, 8.496, 18.706], [7.015, 1.825, 24.16], [0.62, 3.574, 24.588], [3.061, 3.576, 24.528], [1.896, 0.283, 19.762], [4.287, 7.205, 20.826], [8.262, 1.828, 22.576], [8.349, 1.434, 17.363], [4.158, 2.034, 14.066], [3.062, 7.077, 24.531], [9.678, 7.074, 23.06], [4.429, 3.577, 23.056], [7.003, 1.188, 19.123], [9.47, 3.646, 20.963], [4.451, 5.448, 19.005], [2.871, 5.49, 20.466], [0.29, 5.324, 22.773], [9.447, 2.139, 18.926], [2.527, 5.712, 16.698], [6.955, 6.874, 20.432], [0.29, 1.825, 22.775], [5.463, 0.073, 18.247], [4.258, 3.574, 20.857], [1.65, 8.527, 18.644], [0.622, 7.074, 24.585], [1.767, 8.823, 24.159], [9.678, 3.574, 23.061], [4.409, 1.743, 18.954], [8.312, 7.077, 24.535], [8.312, 0.075, 24.533], [8.433, 8.065, 12.513], [8.241, 8.699, 20.431], [4.43, 0.078, 23.057], [2.846, 8.868, 20.289], [5.541, 8.827, 22.769], [9.005, 0.062, 20.901], [8.262, 5.328, 22.575], [9.176, 5.136, 18.68], [7.128, -0.146, 16.926], [0.386, 7.468, 14.168], [5.262, 2.716, 15.652], [7.81, 4.794, 16.652], [4.278, 8.888, 18.68], [0.122, 4.868, 11.444], [8.977, 2.97, 16.183], [8.843, 5.726, 14.981], [9.743, 9.342, 13.419], [3.451, 0.15, 14.961], [8.762, 8.389, 15.277], [1.356, 5.399, 19.143], [1.897, 3.674, 15.09], [3.771, 9.67, 13.215], [8.421, 5.147, 11.397], [2.85, 6.653, 12.202], [9.94, 0.399, 16.941], [0.052, 6.925, 16.62], [6.815, 6.649, 17.5], [8.006, 4.534, 13.392], [4.843, 0.723, 16.461], [0.346, 2.182, 15.644], [2.711, 3.144, 13.151], [1.976, 1.079, 16.079], [0.237, 7.073, 18.87], [7.895, 8.473, 17.132], [6.627, 4.123, 14.822], [6.606, 3.182, 17.398], [1.376, 10.252, 17.571], [9.093, 1.226, 11.697]]}, "run_times": ["melt and quench of 2 cells with the learned potential PET-MAD, 64 runs (174 atoms): 3,226 to 5,689 s each on 4 vCPUs (AMD EPYC, Intel Xeon).", "r²SCAN relaxation, 127 runs (174 atoms): 132 to 1,174 s each on 16 vCPUs (AMD EPYC, Intel Xeon).", "HSE06 single point, 4 runs (174 atoms): 539 to 1,012 s each on 16 vCPUs (AMD EPYC, Intel Xeon)."]}